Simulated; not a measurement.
{"fragment": "TiI4", "formula": "TiI4", "covered_by": "N(CH3)2*, 5 in the cell, or 3.7 a nm²", "face": "C54-TiSi₂(111)", "about": "Part of a network of reactions for the thermal atomic layer deposition of TiSi2 on itself. The slab was cut from the crystal at rev-vdW-DF2's lattice (a = 4.805, b = 8.267, c = 8.541 Å), and is 6.9 Å thick, with its lowest 42% of atoms held and Si outermost. In rev-vdW-DF2 it had the lowest surface energy of 26 endings of 9 low-index faces that aren't polar, each in its smallest cell, at chemical potentials midway between those of the film's equilibria with its two neighbouring solids. In rev-vdW-DF2's tests of this slab with Cl, CO and an adatom, a finer k-mesh than the energies' moved an energy of adsorption by up to 0.01 eV (1.1%), a wider cell (where the site was the same) by 0.006 eV (0.5%), and more held layers by 0.04 eV (3.5%), where the percentages are of those energies' mean size. The film is taken to be this form of the crystal, though it may grow in another, or be amorphous.", "method": "Plane-wave PAW DFT in our DFT code. rev-vdW-DF2 made the structures and vibrations, from starts that learned potentials proposed, and r²SCAN+rVV10, optB88-vdW and RPBE are single points on those structures. optB88-vdW is close kin to rev-vdW-DF2, so their agreement shows little. RPBE has no dispersion, so it binds large fragments too weakly, to the slab and to each other. A star marks what is adsorbed. Energies are electronic, with no zero-point energy unless they say so. PET-MAD ran with D3 dispersion. The slab is Ti24Si48, with its lowest 30 atoms held, in a cell of 1.36 nm² by 27.5 Å, with a dipole correction. Its k-mesh is 2×2 shifted for structures and 3×3 for energies, which are extrapolated from a Gaussian smearing of 0.2 eV. Each energy had a search for lower electronic states. rev-vdW-DF2's also tested for a magnet, and the other methods have spin only where it found one. In a bond or a structure the slab's atoms are marked (s) and the layer's (l), and z is from the slab's highest atom under the layer alone. Atoms count as bonded within 1.22 times the sum of their covalent radii plus 0.1 Å, and hollows of different stacking aren't told apart. Wavenumbers are with the slab held still, so by the reduced mass the stretch of a bond to one of its atoms is too low, by up to about half where that atom is much the lighter. The layer is held still too, so the stretch of a heavy atom's bond to one of its light atoms can be several times too low. The layer's copies are spectators, and whatever the equation names is added to them. Every structure has that same count, which stay whole on the slab but are arranged anew, and its energy is taken against the layer alone, as its own search arranged it, which needn't be the lowest way. What is added can squeeze the spectators into the rest of a small cell, which can cost more than on a wide face at this coverage. Only a metal atom that is added, bare or in a complex, may bond to spectators, and not if one of its ligands is their like. Any other bond to one counts as another species, and so as another step. Whether such a layer would form, or last at a process's temperature, isn't tested here.", "the_layer_alone_in_rev-vdW-DF2": {"copies_by_their_bonds": {"N to 1 Si and 1 Ti": 3, "N to 1 Si": 2}}, "known_errors": ["Against 9 binding energies of H, O and small molecules on Ru, Rh and Ir, derived from measurements, the mean absolute error was 0.33 eV (29% of the mean size) in rev-vdW-DF2, 0.49 (43%) in r²SCAN+rVV10, 0.33 (29%) in optB88-vdW and 0.29 (25%) in RPBE. In rev-vdW-DF2, all of them were too strong. RPBE's error is mostly that of NH₃ and two alkanes, which it binds too weakly or not at all. In rev-vdW-DF2, 7 differences between them of over 0.2 eV (0.61 on average) were 25% off, and 100% had the right sign. So rev-vdW-DF2 missed our pass mark (0.2 eV and 25%, with differences under 50% off and 85% right in sign). Trends between faces are barely tested. No measured case had a halogen, a precursor or a large ligand, or was on Mo or a compound.", "In all 26 whole reactions that were checked against tabulated enthalpies (of metal halides, carbonyls and RuO₄), all four methods put the way from the gaseous precursor to the film too far uphill, by a mean 1.6 to 1.9 eV a molecule (47% to 57% of the mean size). Their spread doesn't show this error, and how it's shared among the steps is unknown.", "That check is of clean faces. Among spectators only two values were checked, water's binding among O on Ru and CO's barrier to burning among O on Rh (with 0.44 of a layer, against the measured 0.5), and the mean absolute error was 0.18 eV (20% of the mean size) in rev-vdW-DF2, 0.33 (37%) in r²SCAN+rVV10, 0.18 (21%) in optB88-vdW and 0.27 (30%) in RPBE. These are too few for a pass.", "A lower arrangement may exist. A fragment that is no step's reactant has seldom had such a start.", "Of 161 random states and tops on covered faces, a search twice as long from another seed found one lower by over 0.1 eV for 29 (18%), by 1.12 eV at most, and only a higher one for 25. It found one for 1 of the 2 that had none.", "In 14 random cases with no spin in the narrower cells, VASP's r²SCAN+rVV10 gave the saddles' heights over their two ends within 0.008 eV of this program's on average (1.0% of their mean size), and 0.04 eV at worst."], "search": "The learned potential PET-MAD relaxed 56 starts, and then 32 changes to the lowest. The starts brought the free molecule down onto the layer or into a hole in it, or took its poses from the clean face, so a lower form may lie behind a barrier. Some were set aside, as it broke up (4 starts); one of the slab's atoms left its site (2 starts); two spectators came within bonding distance (1 start); a spectator rose out of contact with the slab (1 start). Another learned potential relaxed the lowest again. DFT relaxed 5 of the proposed structures.", "reaction": "TiI4(g) → TiI4*", "its_energy_eV": {"covered": {"rev-vdW-DF2": -0.79, "r²SCAN+rVV10": -0.92, "optB88-vdW": -1.02, "RPBE": 0.06, "range": "1.08 eV, 155% of their mean size (0.23 eV without RPBE)", "signs": "differ, but only by RPBE's"}, "clean": {"rev-vdW-DF2": -1.5, "r²SCAN+rVV10": -1.43, "optB88-vdW": -1.44, "RPBE": 0.15}}, "rise_from_the_clean_face_eV": {"rev-vdW-DF2": 0.71, "r²SCAN+rVV10": 0.51, "optB88-vdW": 0.42, "RPBE": -0.09, "range": "0.80 eV, 185% of their mean size (0.29 eV without RPBE)", "signs": "differ, but only by RPBE's"}, "in_rev-vdW-DF2": {"bonded": "it lies clear of the slab", "bonded_on_the_clean_face": "Ti to 2 Si; I to 1 Si and 1 Ti (×2); I to 1 Si", "bonds_to_the_slab_Å": "none, and the nearest contact is 4.33 Å", "own_bonds_Å": {"Ti1–I2": 2.6, "Ti1–I3": 2.59, "Ti1–I4": 2.6, "Ti1–I5": 2.56}, "bader_charge_e": -0.35, "bader_charges_e": {"Ti1": 1.51, "I2": -0.48, "I3": -0.47, "I4": -0.48, "I5": -0.43}, "work_function_eV": {"the_layer_alone": 3.29, "with_it": 4.62}, "moment_of_the_cell_μB": 0.44, "wavenumbers_cm-1": "7 12 17 17 23 32 44 50 58 59 60 139 288 289 308", "to_the_nearest_spectators_Å": ["I3–H(l) 3.14", "I2–H(l) 3.16", "I4–H(l) 3.31"], "structure_Å": "Ti1 0.00 0.00 5.59; I2 -0.11 -2.56 5.16; I3 -1.68 1.21 4.03; I4 2.40 0.88 5.10; I5 -0.60 0.48 8.03; H(l) -3.81 -0.54 2.53; H(l) 0.54 -1.07 2.45; H(l) 3.64 2.65 2.59"}, "notes": ["TiI4* is bound differently on the clean face (Ti to 2 Si; I to 1 Si and 1 Ti (×2); I to 1 Si), so the two faces' values are of unlike states."], "doubts": ["Some of these results are doubtful; see the notes after them."], "notes_on_the_results": {"doubts": ["In rev-vdW-DF2 2 of 5 starts of TiI4* on the clean face didn't stay as they were. The lowest of those became TiI3* + I*, 0.71 eV below the given state, which may be short-lived."]}, "run_times": ["a search for a fragment's layers with the learned potential PET-MAD (180 atoms): 5,243 s on 16 vCPUs (AMD EPYC).", "anneals by molecular dynamics, and relaxations with a learned potential, and not DFT (117 atoms): 127 s on one shared H100.", "relaxations with a learned potential, and not DFT, 2 runs (117 to 122 atoms): 1 to 2 s each on one shared H100.", "rev-vdW-DF2 relaxation of a slab in our DFT code, 9 runs (117 to 122 atoms): 136 to 595 s each on 16 vCPUs (AMD EPYC, Intel Xeon).", "rev-vdW-DF2 single point on a slab in our DFT code, with a search for lower electronic states, 5 runs (117 atoms): 24 to 831 s each on 16 vCPUs (AMD EPYC, Intel Xeon).", "a search for a fragment's poses with the learned potential PET-MAD (77 atoms): 637 s on 16 vCPUs (AMD EPYC).", "a search for a fragment's poses among spectators with the learned potential PET-MAD (122 atoms): 1,924 s on 16 vCPUs (Intel Xeon).", "r²SCAN+rVV10 single point on a slab in our DFT code, with a search for lower electronic states, 2 runs (117 atoms): 165 to 289 s each on 16 vCPUs (AMD EPYC, Intel Xeon).", "optB88-vdW single point on a slab in our DFT code, with a search for lower electronic states, 2 runs (117 atoms): 151 to 160 s each on 16 vCPUs (Intel Xeon).", "RPBE single point on a slab in our DFT code, with a search for lower electronic states, 2 runs (117 atoms): 57 to 59 s each on 16 vCPUs (AMD EPYC, Intel Xeon).", "rev-vdW-DF2 single point on a slab in our DFT code, with a search for lower electronic states, 2 runs (122 atoms): 186 to 437 s each on 32 vCPUs (AMD EPYC, Intel Xeon).", "rev-vdW-DF2 force constants of an adsorbate by finite differences in our DFT code (122 atoms): 792 s on 16 vCPUs (AMD EPYC).", "r²SCAN+rVV10 single point on a slab in our DFT code, with a search for lower electronic states, 2 runs (122 atoms): 293 to 516 s each on 32 vCPUs (AMD EPYC).", "optB88-vdW single point on a slab in our DFT code, with a search for lower electronic states, 2 runs (122 atoms): 133 to 202 s each on 32 vCPUs (AMD EPYC).", "RPBE single point on a slab in our DFT code, with a search for lower electronic states, 2 runs (122 atoms): 215 to 293 s each on 32 vCPUs (Intel Xeon).", "rev-vdW-DF2 relaxation with a molecule's height held in our DFT code, with the learned potential PET-MAD choosing the steps, 2 runs (122 atoms): 965 to 1,177 s each on 16 vCPUs (Intel Xeon)."]}